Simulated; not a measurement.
{"formula": "Mg2TiIr2", "space_group": "Cmmm", "property": "electric field gradients and quadrupole couplings", "method": {"name": "r²SCAN", "program": "dft", "known_error": "These runs use's own PAW data, which differ from the ground state's."}, "notes": ["The gradients are for atoms at rest. Vzz is the tensor's principal value of largest size. A coupling is the size of eQVzz/h, for the isotope's tabulated quadrupole moment Q (Stone, IAEA, INDC(NDS)-0833, 2021).", "Spin–orbit coupling is left out, which can move the gradients at and beside Ir. In our tests it moved some heavy elements' by next to nothing, and Bi's in Bi₂Se₃ by over half."], "caution": "Some of these results are doubtful; see the notes after them.", "values": {"sites": {"Mg": {"Vzz_1e21_V_per_m2": 1.02, "asymmetry": 0.55, "isotope": "25Mg", "quadrupole_coupling_size_MHz": 4.93, "highest_NQR_line_MHz": 1.4}, "Ti": {"Vzz_1e21_V_per_m2": 0.47, "asymmetry": 0.51, "isotope": "49Ti", "quadrupole_coupling_size_MHz": 2.83, "highest_NQR_line_MHz": 0.59}, "Ir": {"Vzz_1e21_V_per_m2": 3.3, "asymmetry": 0.16, "Vzz_axis": "along b", "isotope": "191Ir", "quadrupole_coupling_size_MHz": 65.2, "highest_NQR_line_MHz": 32.7}}}, "structure": {"cell": {"a": 3.033, "b": 18.791, "c": 3.02}, "sites": [["Mg", "4i", 0, 0.1717, 0], ["Ti", "2a", 0, 0, 0], ["Ir", "4j", 0, 0.4185, 0.5]], "relaxed_in": "r²SCAN", "starting_structure": "a calculated one from the Alexandria database"}, "ground_state": {"method": "r²SCAN", "program": "dft", "energy_above_hull_meV_per_atom": 54, "magnetic_order": "none"}, "notes_on_the_results": {"notes": ["At Ir, a coarser mesh of k-points changes the gradient by 6%.", "By Löwdin's projections in the DFT code, Ir's d orbitals hold 8.28 electrons, and dxy + dx²−y² − (dxz + dyz)/2 − dz² is −0.18, with z along the axis of Vzz. These counts move charge from anions to cations, so they compare only between sites with like neighbours, and to about 0.03 electron. A positive imbalance makes Vzz more positive, but uneven p orbitals, which aren't counted, often outweigh it.", "The gradient at Ir is less sure than the known error says.", "At Mg and Ti, a coarser mesh of k-points may change the gradient by up to a quarter, or by 0.04 × 10²¹ V/m² where it is small."]}, "run_times": {"this_property": ["r²SCAN single point with electric field gradients (5 atoms, 4,788 k-points): 86 s on 4 vCPUs (Intel Xeon).", "r²SCAN single point with electric field gradients on a coarser k-mesh as a check (5 atoms, 2,448 k-points): 28 s on 4 vCPUs (Intel Xeon).", "r²SCAN single point (5 atoms, 1,040 k-points): 18 s on 4 vCPUs (AMD EPYC).", "Together these used 8.8 vCPU-minutes."]}}